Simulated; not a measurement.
{"formula": "RuP2", "space_group": "Pnnm", "property": "an insulator's quasiparticle gap, as photoemission measures it", "method": {"name": "G₀W₀, starting from the crystal as relaxed in r²SCAN", "program": "dft", "settings": {"start": "r²SCAN"}, "as_run": ["G₀W₀ from r²SCAN, by the DFT code, on the structure that r²SCAN relaxed in the DFT code, with the screening's full dependence on frequency and without spin–orbit coupling or phonons."], "by_quantity": ["band gap, least direct gap: G₀W₀ from r²SCAN"], "in_general": "One step of many-body perturbation theory corrects a starting functional's band edges for screened exchange and correlation. Excitons, phonons and spin–orbit coupling, which usually lower absorption edges, are left out. Started from r²SCAN it averaged 0.1 eV above 24 simple solids' measured gaps, and started from HSE06 0.3, scattering by 0.2. From r²SCAN, shallow filled d levels left gaps too narrow, by 1.4 eV in CuCl and 0.5 in ZnO, probably partly because our basis is incomplete. The DFT code calculates the quasiparticle levels. Our own scripts extrapolate them in plane waves and k-points, interpolate the corrections onto the crystal's denser bands, and for heavy atoms may estimate spin–orbit coupling from its effect in r²SCAN."}, "notes": ["G₀W₀ from r²SCAN, by the DFT code, on the structure that r²SCAN relaxed in the DFT code, with the screening's full dependence on frequency and without spin–orbit coupling or phonons."], "caution": "Some of these results are doubtful; see the notes after them.", "structure": {"cell": {"a": 5.116, "b": 5.902, "c": 2.896}, "sites": [["Ru", "2a", 0, 0, 0], ["P", "4g", 0.1628, 0.3736, 0]], "relaxed_in": "r²SCAN", "starting_structure": "a measured one from the Crystallography Open Database"}, "values": {"band_gap_by_G₀W₀_from_r²SCAN_in_eV": 0.95, "least_direct_gap_by_G₀W₀_from_r²SCAN_in_eV": 1.38, "excess_of_the_least_direct_gap_over_the_band_gap_by_G₀W₀_from_r²SCAN_in_eV": 0.43}, "notes_on_the_results": {"notes": ["Band gap by G₀W₀: 0.95 eV, indirect, from a point near k = (0.49, 0.5, 0.14) to a point near k = (0, 0, 0.22). The least direct gap is 1.38 eV, at a point near k = (0, 0.25, 0.22). Here k is in the reciprocal axes of the conventional cell.", "In r²SCAN, G₀W₀'s two edge states lie 0.62 eV apart. With bare exact exchange in place of r²SCAN's exchange and correlation they would lie 5.3 eV apart, so screening takes back 4.3 eV. The quasiparticles' weights Z are 0.78 at the top and 0.76 at the bottom.", "Convergence: 128 k-points, with the screening and the empty bands cut off at 100 eV, give an unconverged 1.10 eV. Extrapolating the mesh, from 64 and 128 points, changes that by 0.00 eV. Extrapolating the basis, by runs with harder PAW files and cutoffs of up to 400 eV on a coarser mesh, and by a remainder that is fitted to higher cutoffs in small cells, changes it by −0.15 eV. An edge lies between the mesh's points, where the correction is interpolated. The numerical error is about ±0.10 eV, mostly from interpolating between the mesh's k-points.", "Spin–orbit coupling changes r²SCAN's gap by under 0.02 eV."], "on_the_method": {"caveats": ["An edge lies between the mesh's points, where the correction is interpolated. The numerical error is about ±0.10 eV, mostly from interpolating between the mesh's k-points."], "uncertainty_of_the_calculation": {"band gap": "0.1 eV"}}}, "run_times": {"this_calculation": ["G₀W₀@r²SCAN quasiparticle energies with their ground state, 6 runs (6 atoms): from 6 s (4 k-points, 225 bands, 100 eV screening cutoff) to 42 s (128 k-points, 225 bands, 100 eV screening cutoff) on 4 vCPUs (Intel Xeon), summing to 2.2 min.", "r²SCAN single point with band energies, 2 runs (6 atoms, 270 k-points): 6 s (bands at 3 k-points) and 8 s (bands at 34 k-points) on 4 vCPUs (Intel Xeon).", "r²SCAN+SOC single point with band energies (6 atoms, 168 k-points, with a search for the band edges over many further k-points): 7 s on 16 vCPUs (Intel Xeon).", "Together these used 12 vCPU-minutes."]}}